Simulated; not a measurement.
{"formula": "In4GeS4", "space_group": "Pa-3", "property": "vacancy", "of": {"defect": "Ge vacancy", "charge": 0}, "method": {"name": "r²SCAN supercell, relaxed in a fixed cell", "program": "dft", "known_error": "In 25 pure metals the vacancy's energy was 0.3 eV from the measured one on average and up to 1.1 eV off, and five vacancies other than O's in compounds with a gap were 0.2 to 1.1 eV too low; no alloy or metallic compound was checked, and of magnetic compounds only two oxides, whose O vacancies were 0.3 and 0.9 eV too high."}, "notes": ["It is in a supercell of 72 atoms that repeats every 12.3 Å.", "In the compound the chemical potential of Ge is at most its element's, and wherever it is lower, the vacancy costs less by as much.", "Only the neutral defect was calculated, though in a crystal with a gap a charged one may cost less.", "The remaining notes are on the crystal's structure and ground state.", "The gap in r²SCAN is typically 20 to 30% too narrow, by our tests."], "caution": "Some of these results are doubtful; see the notes after them.", "values": {"formation_energy_with_its_atom_put_in_its_element_eV": 3.0, "element_as": "Ge (space group Fd-3m)", "change_of_net_moment_muB": 0.0}, "structure": {"cell": {"a": 12.304}, "sites": [["In", "8c", 0.2237, 0.2237, 0.2237], ["In", "24d", 0.0355, 0.5603, 0.7256], ["Ge", "8c", 0.1009, 0.1009, 0.1009], ["S", "8c", 0.4234, 0.4234, 0.4234], ["S", "24d", 0.0771, 0.7464, 0.1691]], "relaxed_in": "r²SCAN", "starting_structure": "a measured one from the Crystallography Open Database"}, "ground_state": {"method": "r²SCAN", "program": "dft", "energy_above_hull_meV_per_atom": 0, "magnetic_order": "none"}, "notes_on_the_results": {"notes": ["With no atom moved, it would take 4.00 eV in a run without spin, and perhaps far less with spin.", "Relaxing moves the nearest atoms: 4 In by 0.24 Å inwards. The distances that shorten by 0.4 Å or more, to under 3.6 Å, are 1 In–In from 4.19 to 3.08 Å and 1 In–In from 4.39 to 3.39 Å.", "The crystal's gap in r²SCAN is 1.62 eV, and the vacancy leaves no level deep in it, and no free electrons or holes. Its empty levels lie down to about 0.2 eV under the conduction band, and its filled levels lie up to about 0.1 eV above the valence band, so any electrons that it frees lie there or lower.", "A learned potential (PET-OMat) gave DFT its first guess. It also pushed the atoms around this vacancy to look for other minima, and found two low ones. One of those led DFT to the form that counts. Such a search can miss a still lower one. Also relaxed: the same site from its first guess, 0.32 eV higher (its largest move is In's 0.59 Å, its shortest new contact is In–In at 3.59 Å and its highest filled level lies about 0.5 eV above the valence band)."]}, "run_times": {"this_property": ["The learned potential PET-OMat, relaxations of a supercell with a vacancy (71 atoms, 1 defect position): 41 s on 16 vCPUs (Intel Xeon).", "r²SCAN relaxation in a fixed cell, 7 runs (4 k-points): from 20 s (71 atoms, 5 steps) to 46 s (71 atoms, 8 steps) on 16 vCPUs (AMD EPYC), summing to 4.3 min.", "r²SCAN single point, 14 runs (71 atoms): from 15 s (4 k-points) to 1.9 min (3×3×3 k-mesh) on 16 vCPUs (AMD EPYC), summing to 13 min.", "r²SCAN single point (72 atoms, 4 k-points): 27 s on 4 vCPUs (AMD EPYC).", "Together these used 4.7 vCPU-hours.", "Its runs, timed or not, include those on the perfect crystal, but not any shared ones behind its element's energy."]}}